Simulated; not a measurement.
{"material": "amorphous SiO₂/largely crystalline HfO₂ with an oxide layer of 75% Ca and 25% In", "family": "dipole layers between amorphous silica and largely crystalline hafnia", "design": {"dopant": "In", "codopant": "Ca", "share": 75}, "added_cations_1e14_per_cm2": {"Ca": 5.44, "In": 1.81}, "method": "Learned potentials made this structure. NEP89 quenched the two films, and PET-MAD relaxed them, and then, with every mass set to 25 u, melted the middle of the stack at 5000 K, held it at 3200 K for 4.5 ps, cooled it to 1400 K in 9 ps and then to 100 K, and relaxed it. r²SCAN at 500 eV (PAW, Γ point, dipole correction) then relaxed it for up to 12 steps, towards 0.12 eV/Å. Atoms tagged 0 stayed where the potentials put them, and those tagged 2 moved as one body. The undoped stacks' and crystalline oxides' values were calculated beforehand in the DFT code, with the same PAW files. A threshold shift is the vacuum step of a blank, which is the same stack with a layer of HfO₂, less this stack's.", "check_against_measurements": "This method missed its check: for six elements, differences between mean shifts were 0.32 V off, where 0.25 was allowed and predicting no change gives 0.44. That supports a large change's direction, and not its size. The other quantities are unchecked. No measured shift was compared for Ca. No measured shift was compared for In.", "limits": "There is no silicon channel, gate metal or fixed charge, and the layer was put at the interface by hand. The potentials have no explicit long-range electrostatics. PET-MAD's energies favour large dipoles more than r²SCAN's do, so it probably exaggerates differences between layers. The slab's free faces can set its gap. The melt's height is fixed by an assumed volume for each oxide, which the added thickness mostly repeats.", "note": "This is one small glass. Its step scatters from glass to glass by 0.6 to 1.2 V, depending on the layer, so only the mean of many is a prediction. A state's shares are as the DFT code divides it among the atoms, and another division would give other shares.", "zero_of_the_shifts": "The blank only adds HfO₂ to HfO₂, which should shift nothing, yet its vacuum step lies 0.26 ± 0.05 V from that of the stack with no layer, for an unknown cause. So the zero of these shifts is unsure by about that much, and those from the blank were mostly more negative than the measured ones.", "threshold_shift_of_all_cells_V": {"mean": -0.703, "standard_error": 0.071, "cells": 127, "mean_from_the_stack_with_no_layer": -0.442}, "r2SCAN": {"vacuum_step_hafnia_less_silica_eV": -0.406, "slab_gap_eV": 3.829, "highest_filled_state_shares": {"Si": 0.0, "O": 0.95, "Hf": 0.04, "In": 0.0, "Ca": 0.01}, "lowest_empty_state_shares": {"Si": 0.06, "O": 0.59, "Hf": 0.05, "In": 0.22, "Ca": 0.08}, "threshold_shift_V": -1.12, "largest_force_left_eV_per_angstrom": 0.112, "dopants": {"Ca": {"effective_coordination_number": 4.37, "oxygen_bond_angstrom": 2.308, "share_of_its_oxygens_on_Si": 0.61, "share_of_its_oxygens_on_Hf": 0.39}, "In": {"effective_coordination_number": 5.04, "oxygen_bond_angstrom": 2.128, "share_of_its_oxygens_on_Si": 0.55, "share_of_its_oxygens_on_Hf": 0.55}}, "Si_O_Si_bridges": 42, "oxygens_on_one_Si": 13, "O_O_bonds": 0}, "structure_from_the_learned_potentials": {"cell_angstrom": [10.5, 10.5, 29.0], "elements": "Si Si O O Si O Si O Si Si O O O O O O Si O O Si O O Si O O O O O Si O O O O Si O O Si Si O O Si O Si Si O O Si Si O O O O O O Si O O O O O O O Si O O Si O Si Si O O Si O O O Hf Hf O Hf Hf O Hf Hf O O O O O O Hf O O O O O O O O O Hf Hf O O O Hf Hf O O O Hf O O O O Hf O Hf O O Hf Hf O Hf Hf Hf Hf O O O O O Hf O Hf O O O O O Hf O O O Hf In Ca Ca O In O Ca Ca O O O Ca O O O Ca O", "tags": "10101111000111100010000110110000000110011110001110101001110001100001000111221222111212212211122122212112111212222121112212112121112222112121112211111111111111111", "positions_angstrom": [[0.813, 1.98, 12.056], [3.743, 7.962, 6.282], [8.543, 8.892, 19.335], [6.683, 7.696, 8.177], [6.552, 4.646, 14.738], [1.211, 7.834, 9.587], [8.389, 9.679, 14.31], [2.727, 5.634, 9.337], [7.82, 4.75, 7.335], [2.595, 2.684, 7.612], [5.491, 1.182, 6.448], [1.063, 0.834, 10.718], [2.993, 6.238, 16.773], [2.45, 2.431, 11.955], [6.096, 9.696, 10.338], [7.615, 5.301, 8.854], [2.109, 6.927, 8.592], [10.08, 1.79, 8.448], [6.261, 6.93, 10.583], [6.416, 6.373, 9.062], [4.412, 10.348, 8.41], [3.906, 3.559, 7.931], [4.159, 0.345, 6.874], [7.364, 8.774, 15.209], [6.166, 8.402, 12.643], [9.396, 4.462, 7.172], [4.287, 3.883, 10.43], [4.337, 1.158, 10.677], [6.806, 7.455, 6.565], [1.114, 6.364, 7.46], [6.284, 1.548, 8.945], [2.072, 2.208, 9.048], [2.573, 7.153, 5.43], [4.028, 4.717, 9.052], [5.128, 5.672, 8.399], [0.099, 2.984, 10.882], [10.006, 7.996, 9.748], [6.64, 1.864, 7.379], [7.368, 5.939, 6.31], [0.432, 4.161, 17.966], [4.506, 2.471, 14.235], [0.712, 4.576, 15.279], [10.169, 9.796, 12.147], [9.496, 8.738, 6.637], [3.752, 9.564, 5.982], [1.523, 3.654, 6.938], [3.939, 2.6, 11.379], [0.6, 1.989, 9.671], [3.978, 8.271, 11.063], [0.493, 5.216, 5.242], [0.69, 2.569, 13.632], [6.892, 3.44, 7.102], [8.955, 8.936, 12.925], [9.544, 8.254, 8.198], [1.056, 6.641, 5.868], [9.315, 6.864, 10.58], [9.937, 9.405, 10.571], [9.78, 10.086, 14.967], [3.296, 7.754, 7.846], [2.926, 1.389, 6.721], [8.011, 1.134, 6.982], [9.931, 0.919, 12.436], [1.508, 3.214, 14.922], [10.473, 7.84, 5.685], [5.292, 7.533, 5.95], [9.605, 1.288, 6.954], [10.063, 10.273, 6.572], [5.342, 0.423, 9.625], [0.107, 3.94, 6.234], [7.954, 8.522, 6.095], [10.096, 2.412, 5.846], [5.534, 8.358, 11.162], [2.913, 0.848, 18.859], [9.064, 6.452, 17.556], [1.957, 4.013, 21.941], [8.677, 0.512, 23.323], [7.287, 5.613, 18.286], [4.675, 7.518, 21.747], [3.43, 0.514, 23.332], [6.091, 2.264, 22.222], [5.695, 0.416, 17.747], [1.917, 5.694, 18.387], [1.689, 2.329, 18.342], [9.928, 4.016, 21.737], [7.412, 0.452, 13.925], [9.926, 0.515, 21.74], [4.726, 2.268, 23.699], [5.871, 9.233, 20.102], [4.676, 0.518, 21.744], [0.844, 5.764, 22.222], [9.016, 2.733, 15.731], [4.22, 8.561, 15.139], [0.372, 0.701, 18.382], [9.925, 7.515, 21.738], [1.956, 7.516, 21.942], [8.402, 3.901, 18.069], [9.974, 2.267, 23.697], [7.534, 9.265, 23.746], [7.534, 5.76, 23.751], [4.79, 0.379, 19.422], [6.091, 9.264, 22.224], [1.476, 9.819, 16.55], [8.549, 5.718, 19.917], [2.283, 2.264, 23.758], [9.82, 7.344, 19.521], [9.314, 0.3, 19.609], [3.453, 5.997, 19.631], [2.284, 9.265, 23.757], [0.496, 9.285, 20.096], [3.428, 7.514, 23.334], [7.206, 0.514, 21.931], [4.676, 4.022, 21.747], [1.956, 0.514, 21.944], [3.607, 8.888, 18.869], [0.843, 2.264, 22.226], [3.032, 3.781, 18.487], [4.629, 6.906, 16.078], [5.965, 5.78, 20.058], [9.975, 9.26, 23.697], [8.68, 7.511, 23.323], [9.636, 3.879, 19.721], [7.533, 2.262, 23.746], [1.734, 9.485, 18.405], [4.81, 7.525, 19.645], [0.842, 9.264, 22.226], [9.508, 4.579, 16.43], [7.206, 4.014, 21.932], [4.891, 2.788, 12.68], [5.452, 2.262, 19.989], [0.81, 2.602, 20.098], [7.203, 7.512, 21.939], [3.428, 4.014, 23.333], [9.975, 5.762, 23.694], [8.679, 4.012, 23.322], [0.643, 5.68, 20.094], [8.653, 2.147, 19.97], [4.726, 5.765, 23.709], [8.45, 0.548, 17.696], [2.283, 5.765, 23.753], [4.678, 4.127, 19.581], [7.524, 4.603, 13.455], [5.789, 4.245, 17.98], [4.728, 9.267, 23.703], [6.089, 5.762, 22.23], [10.065, 0.93, 16.401], [2.296, 9.755, 14.608], [7.959, 6.741, 12.303], [1.356, 2.178, 16.216], [5.654, 9.742, 14.184], [5.84, 7.214, 17.757], [6.957, 2.272, 17.313], [2.347, 9.538, 10.676], [3.129, 3.253, 14.666], [5.326, 5.703, 14.696], [1.161, 9.423, 12.636], [7.211, 9.218, 17.509], [1.004, 7.518, 18.289], [4.296, 0.863, 14.421], [5.841, 3.114, 15.023], [8.487, 2.437, 13.531], [7.484, 5.105, 16.009]]}, "structure_after_r2SCAN": {"cell_angstrom": [10.5, 10.5, 29.0], "elements": "Si Si O O Si O Si O Si Si O O O O O O Si O O Si O O Si O O O O O Si O O O O Si O O Si Si O O Si O Si Si O O Si Si O O O O O O Si O O O O O O O Si O O Si O Si Si O O Si O O O Hf Hf O Hf Hf O Hf Hf O O O O O O Hf O O O O O O O O O Hf Hf O O O Hf Hf O O O Hf O O O O Hf O Hf O O Hf Hf O Hf Hf Hf Hf O O O O O Hf O Hf O O O O O Hf O O O Hf In Ca Ca O In O Ca Ca O O O Ca O O O Ca O", "tags": "10101111000111100010000110110000000110011110001110101001110001100001000111221222111212212211122122212112111212222121112212112121112222112121112211111111111111111", "positions_angstrom": [[0.878, 1.982, 12.067], [3.743, 7.962, 6.282], [8.777, 8.872, 19.393], [6.683, 7.696, 8.177], [6.706, 4.681, 14.777], [1.216, 7.834, 9.586], [8.5, 9.701, 14.339], [2.726, 5.631, 9.333], [7.82, 4.75, 7.335], [2.595, 2.684, 7.612], [5.491, 1.182, 6.448], [1.097, 0.83, 10.708], [3.209, 6.218, 16.815], [2.511, 2.415, 11.953], [6.142, 9.692, 10.312], [7.615, 5.301, 8.854], [2.109, 6.927, 8.592], [10.08, 1.79, 8.448], [6.287, 6.932, 10.584], [6.416, 6.373, 9.062], [4.412, 10.348, 8.41], [3.906, 3.559, 7.931], [4.159, 0.345, 6.874], [7.48, 8.805, 15.243], [6.211, 8.437, 12.641], [9.396, 4.462, 7.172], [4.31, 3.885, 10.423], [4.376, 1.148, 10.691], [6.806, 7.455, 6.565], [1.114, 6.364, 7.46], [6.284, 1.548, 8.945], [2.072, 2.208, 9.048], [2.573, 7.153, 5.43], [4.028, 4.717, 9.052], [5.128, 5.672, 8.399], [0.144, 2.984, 10.895], [10.015, 8.004, 9.751], [6.64, 1.864, 7.379], [7.368, 5.939, 6.31], [0.633, 4.134, 17.992], [4.623, 2.522, 14.231], [0.849, 4.58, 15.291], [10.238, 9.801, 12.167], [9.496, 8.738, 6.637], [3.752, 9.564, 5.982], [1.523, 3.654, 6.938], [3.996, 2.602, 11.385], [0.605, 1.985, 9.679], [4.024, 8.278, 11.025], [0.493, 5.216, 5.242], [0.782, 2.579, 13.64], [6.892, 3.44, 7.102], [9.044, 8.939, 12.954], [9.544, 8.254, 8.198], [1.056, 6.641, 5.868], [9.314, 6.87, 10.567], [9.979, 9.405, 10.589], [9.898, 10.123, 14.97], [3.296, 7.754, 7.846], [2.926, 1.389, 6.721], [8.011, 1.134, 6.982], [10.009, 0.924, 12.452], [1.629, 3.215, 14.922], [10.473, 7.84, 5.685], [5.292, 7.533, 5.95], [9.605, 1.288, 6.954], [10.063, 10.273, 6.572], [5.356, 0.412, 9.625], [0.107, 3.94, 6.234], [7.954, 8.522, 6.095], [10.096, 2.412, 5.846], [5.579, 8.368, 11.164], [3.107, 0.816, 18.871], [9.25, 6.452, 17.601], [2.196, 3.982, 21.978], [8.916, 0.481, 23.36], [7.479, 5.602, 18.346], [4.914, 7.487, 21.784], [3.669, 0.484, 23.369], [6.33, 2.233, 22.259], [5.88, 0.369, 17.798], [2.14, 5.658, 18.437], [1.891, 2.301, 18.355], [10.166, 3.986, 21.774], [7.524, 0.466, 13.924], [10.165, 0.484, 21.778], [4.965, 2.237, 23.736], [6.082, 9.205, 20.134], [4.915, 0.487, 21.782], [1.082, 5.734, 22.26], [9.176, 2.727, 15.788], [4.341, 8.614, 15.186], [0.576, 0.68, 18.4], [10.164, 7.485, 21.774], [2.195, 7.485, 21.979], [8.598, 3.898, 18.123], [10.213, 2.236, 23.734], [7.773, 9.234, 23.783], [7.772, 5.729, 23.788], [4.972, 0.342, 19.468], [6.33, 9.234, 22.262], [1.623, 9.783, 16.57], [8.769, 5.699, 19.965], [2.522, 2.234, 23.795], [10.041, 7.313, 19.559], [9.552, 0.275, 19.67], [3.668, 5.97, 19.675], [2.523, 9.234, 23.794], [0.73, 9.28, 20.125], [3.667, 7.484, 23.371], [7.444, 0.483, 21.968], [4.915, 3.991, 21.784], [2.195, 0.484, 21.981], [3.804, 8.856, 18.914], [1.082, 2.233, 22.263], [3.234, 3.744, 18.545], [4.803, 6.968, 16.123], [6.183, 5.76, 20.097], [10.214, 9.23, 23.734], [8.918, 7.48, 23.36], [9.854, 3.852, 19.77], [7.771, 2.231, 23.783], [1.939, 9.457, 18.424], [5.018, 7.503, 19.688], [1.081, 9.233, 22.262], [9.679, 4.577, 16.485], [7.445, 3.984, 21.969], [4.974, 2.813, 12.659], [5.655, 2.229, 20.002], [1.034, 2.563, 20.122], [7.441, 7.481, 21.976], [3.667, 3.983, 23.37], [10.214, 5.731, 23.731], [8.918, 3.981, 23.359], [0.868, 5.648, 20.128], [8.87, 2.122, 20.011], [4.964, 5.734, 23.746], [8.649, 0.524, 17.764], [2.522, 5.734, 23.79], [4.882, 4.106, 19.626], [7.668, 4.631, 13.483], [5.983, 4.229, 18.027], [4.966, 9.236, 23.74], [6.328, 5.731, 22.267], [10.232, 0.919, 16.444], [2.401, 9.762, 14.622], [7.996, 6.752, 12.331], [1.527, 2.164, 16.203], [5.764, 9.782, 14.218], [6.032, 7.206, 17.788], [7.155, 2.243, 17.473], [2.373, 9.524, 10.68], [3.24, 3.306, 14.632], [5.526, 5.787, 14.74], [1.239, 9.444, 12.639], [7.418, 9.198, 17.582], [1.221, 7.484, 18.33], [4.42, 0.917, 14.428], [5.953, 3.169, 15.008], [8.605, 2.449, 13.606], [7.658, 5.087, 16.048]]}, "run_times": ["melt and quench of 2 cells with the learned potential PET-MAD, 64 runs (161 atoms): 2,178 to 7,550 s each on 4 vCPUs (AMD EPYC, Intel Xeon).", "r²SCAN relaxation, 127 runs (161 atoms): 115 to 838 s each on 16 vCPUs (AMD EPYC, Intel Xeon).", "HSE06 single point, 4 runs (161 atoms): 594 to 730 s each on 16 vCPUs (AMD EPYC)."]}